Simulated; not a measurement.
{"formula": "ZnB2C8N8", "space_group": "P-3m1", "property": "effective masses", "method": {"name": "r²SCAN+rVV10 without spin–orbit coupling or phonons, as the bare bands' conductivity masses, averaged over each edge's carriers at 300 K", "program": "The DFT code and BoltzTraP2 26.3.1", "known_error": "We have no test on bands as narrow as its holes', whose masses depend strongly on the functional, and whose real carriers often hop as small polarons, while in our tests the electrons' masses of 12 semiconductors were 8% off HSE06's."}, "notes": ["A carrier's mass is the harmonic mean over directions.", "The distance to the next band is the least at one k-point, among the states within 0.1 eV of the edge.", "The remaining notes are on the crystal's structure and ground state.", "The gap in r²SCAN+rVV10 is typically 20 to 30% too narrow, by our tests."], "structure": {"cell": {"a": 7.463, "c": 5.876}, "sites": [["Zn", "1a", 0, 0, 0], ["B", "2d", "1/3", "2/3", 0.3631], ["C", "2d", "1/3", "2/3", 0.6319], ["C", "6i", 0.2181, 0.7819, 0.2711], ["N", "2d", "1/3", "2/3", 0.828], ["N", "6i", 0.1347, 0.8653, 0.2042]], "relaxed_in": "r²SCAN+rVV10", "starting_structure": "a calculated one from the Materials Project"}, "values": {"electron_mass_mₑ": 1.9, "electron_masses_by_direction_mₑ": {"in the ab plane": 2.3, "along c": 1.5}, "electron_density_of_states_mass_mₑ": 1.8, "effective_density_of_conduction_states_at_300_K_per_cm3": 6e+19, "conduction_bottom_at": "Γ", "distance_to_the_next_conduction_band_eV": 0.19, "hole_mass_mₑ": 6.5, "hole_masses_by_direction_mₑ": {"in the ab plane": 4.7, "along c": 23}, "hole_density_of_states_mass_mₑ": 15, "effective_density_of_valence_states_at_300_K_per_cm3": 1.4e+21, "valence_top_at": "M", "distance_to_the_next_valence_band_eV": 0.0}, "ground_state": {"method": "r²SCAN+rVV10", "program": "dft", "energy_above_hull_meV_per_atom": 556, "magnetic_order": "none"}, "run_times": {"this_property": ["r²SCAN+rVV10 single point with band energies, 5 runs (19 atoms, 36 k-points): from 5 s (bands at 31 k-points) to 13 s (bands at 320 k-points) on 16 vCPUs (AMD EPYC), summing to 48 s.", "BoltzTraP2, band interpolation and Boltzmann transport (19 atoms, 11 bands, 273 irreducible k-points): 5 s on 4 vCPUs (AMD EPYC).", "Together these used 13 vCPU-minutes."]}}